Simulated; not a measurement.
{"material": "amorphous SiO₂/largely crystalline HfO₂ with an oxide layer of 75% Sr and 25% Mo", "family": "dipole layers between amorphous silica and largely crystalline hafnia", "design": {"dopant": "Sr", "codopant": "Mo", "share": 25}, "added_cations_1e14_per_cm2": {"Mo": 1.81, "Sr": 5.44}, "method": "Learned potentials made this structure. NEP89 quenched the two films, and PET-MAD relaxed them, and then, with every mass set to 25 u, melted the middle of the stack at 5000 K, held it at 3200 K for 4.5 ps, cooled it to 1400 K in 9 ps and then to 100 K, and relaxed it. r²SCAN at 500 eV (PAW, Γ point, dipole correction) then relaxed it for up to 12 steps, towards 0.12 eV/Å. Atoms tagged 0 stayed where the potentials put them, and those tagged 2 moved as one body. The undoped stacks' and crystalline oxides' values were calculated beforehand in the DFT code, with the same PAW files. A threshold shift is the vacuum step of a blank, which is the same stack with a layer of HfO₂, less this stack's.", "check_against_measurements": "This method missed its check: for six elements, differences between mean shifts were 0.32 V off, where 0.25 was allowed and predicting no change gives 0.44. That supports a large change's direction, and not its size. The other quantities are unchecked. No measured shift was compared for Mo. Measured with Sr alone, in other stacks: the most negative of five caps of unknown dose (Kirsch et al., Applied Physics Letters, 2008), whose shifts were 0.25 to 0.6 V in size (Sivasubramani et al., VLSI Symposium 2007).", "limits": "There is no silicon channel, gate metal or fixed charge, and the layer was put at the interface by hand. The potentials have no explicit long-range electrostatics. PET-MAD's energies favour large dipoles more than r²SCAN's do, so it probably exaggerates differences between layers. The slab's free faces can set its gap. The melt's height is fixed by an assumed volume for each oxide, which the added thickness mostly repeats.", "note": "This is one small glass. Its step scatters from glass to glass by 0.6 to 1.2 V, depending on the layer, so only the mean of many is a prediction. A state's shares are as the DFT code divides it among the atoms, and another division would give other shares.", "zero_of_the_shifts": "The blank only adds HfO₂ to HfO₂, which should shift nothing, yet its vacuum step lies 0.26 ± 0.05 V from that of the stack with no layer, for an unknown cause. So the zero of these shifts is unsure by about that much, and those from the blank were mostly more negative than the measured ones.", "threshold_shift_of_all_cells_V": {"mean": -0.851, "standard_error": 0.081, "cells": 127, "mean_from_the_stack_with_no_layer": -0.588}, "r2SCAN": {"vacuum_step_hafnia_less_silica_eV": -0.041, "slab_gap_eV": 0.992, "highest_filled_state_shares": {"O": 0.94, "Si": 0.0, "Hf": 0.04, "Mo": 0.0, "Sr": 0.02}, "lowest_empty_state_shares": {"O": 0.39, "Si": 0.01, "Hf": 0.01, "Mo": 0.58, "Sr": 0.01}, "threshold_shift_V": -1.479, "largest_force_left_eV_per_angstrom": 2.398, "dopants": {"Mo": {"effective_coordination_number": 3.87, "oxygen_bond_angstrom": 1.781, "share_of_its_oxygens_on_Si": 0.25, "share_of_its_oxygens_on_Hf": 0.25}, "Sr": {"effective_coordination_number": 4.52, "oxygen_bond_angstrom": 2.464, "share_of_its_oxygens_on_Si": 0.43, "share_of_its_oxygens_on_Hf": 0.48}}, "Si_O_Si_bridges": 44, "oxygens_on_one_Si": 8, "O_O_bonds": 0}, "structure_from_the_learned_potentials": {"cell_angstrom": [10.5, 10.5, 30.0], "elements": "O Si O Si O O O Si O O Si Si O O Si Si O Si O Si O O O O O O Si O O Si Si O Si O O O O O O O O O Si O Si Si Si Si O O O O O O O O Si Si O O O O Si Si O O Si O O O O Si O O Hf O Hf O O O O O O O Hf Hf O Hf O O O O O O O O O O O Hf O Hf O O O Hf Hf O Hf O Hf O O O O Hf O O O O O Hf Hf Hf O Hf O Hf O O O O O Hf Hf O Hf Hf Hf O Hf O Hf O Mo Sr O Sr O Sr O O O O O Sr O O O O O Sr Mo Sr", "tags": "10011010111001110001011000111001110010000001100101111000100010110011111012112111111111122212211122222221211122212221212122211111222121122221112211111111111111111111", "positions_angstrom": [[7.977, 9.872, 13.597], [8.084, 5.656, 6.797], [2.458, 1.23, 7.994], [1.397, 2.04, 11.264], [3.957, 6.103, 10.149], [4.621, 7.228, 5.702], [2.154, 2.93, 10.117], [8.967, 0.831, 7.382], [3.72, 7.199, 12.614], [5.982, 7.675, 10.342], [3.492, 3.465, 12.713], [7.81, 8.662, 6.999], [7.625, 8.585, 8.632], [8.294, 6.606, 10.848], [3.045, 6.285, 11.478], [6.556, 9.114, 9.784], [8.011, 5.58, 8.426], [2.859, 3.557, 5.964], [8.404, 7.239, 6.47], [6.686, 6.408, 11.056], [5.014, 1.647, 7.44], [6.262, 6.37, 12.621], [5.93, 0.992, 13.222], [6.356, 9.006, 6.367], [0.539, 3.223, 8.162], [4.599, 8.04, 8.166], [6.204, 3.375, 10.969], [9.427, 4.384, 10.321], [6.36, 4.906, 10.486], [5.016, 5.669, 6.116], [3.93, 6.607, 8.592], [6.856, 9.907, 11.175], [1.226, 7.399, 9.407], [2.794, 4.827, 12.173], [9.648, 1.973, 6.433], [4.716, 5.544, 7.694], [1.19, 0.557, 10.712], [10.43, 6.488, 9.15], [6.643, 5.344, 6.032], [5.637, 10.237, 8.956], [2.336, 6.854, 8.35], [2.965, 3.714, 7.576], [6.07, 1.26, 8.587], [9.571, 9.526, 10.943], [5.157, 7.319, 13.422], [10.417, 3.417, 6.643], [4.815, 8.59, 6.636], [8.496, 10.405, 15.115], [9.85, 0.458, 8.676], [10.097, 10.395, 14.908], [10.42, 2.523, 11.758], [2.47, 2.221, 12.484], [1.685, 7.041, 10.975], [3.967, 4.629, 5.369], [7.546, 1.38, 7.94], [0.984, 8.976, 9.241], [6.547, 10.106, 12.791], [3.644, 0.997, 6.851], [3.87, 9.921, 6.421], [9.304, 4.615, 6.412], [5.008, 3.369, 12.1], [1.226, 3.705, 5.661], [9.058, 5.811, 9.641], [9.197, 3.561, 11.665], [8.76, 9.914, 6.594], [3.258, 1.998, 5.605], [0.047, 10.141, 9.895], [5.596, 8.86, 13.282], [5.915, 2.326, 9.807], [7.645, 2.98, 11.711], [7.936, 9.4, 16.263], [2.073, 2.758, 8.528], [3.293, 4.804, 18.874], [3.275, 9.056, 22.809], [8.539, 3.676, 19.323], [8.51, 7.67, 20.995], [1.523, 7.941, 23.094], [1.521, 7.609, 20.939], [3.296, 10.055, 19.005], [5.046, 5.108, 20.678], [8.531, 10.396, 20.802], [8.212, 4.87, 15.741], [5.045, 2.445, 20.921], [3.379, 1.121, 15.969], [3.268, 0.963, 20.476], [3.274, 6.22, 20.48], [1.901, 3.298, 16.832], [10.274, 0.028, 24.197], [8.522, 4.126, 24.623], [5.021, 4.125, 24.631], [3.226, 7.518, 18.964], [8.525, 1.32, 24.572], [1.526, 9.38, 24.621], [5.052, 7.614, 20.901], [6.816, 4.782, 18.881], [1.506, 2.444, 20.904], [10.273, 9.056, 22.808], [8.522, 9.378, 24.623], [5.023, 6.569, 24.573], [3.275, 5.276, 24.199], [10.27, 1.279, 22.612], [3.275, 0.025, 24.2], [1.52, 6.57, 24.566], [8.539, 2.448, 20.921], [1.519, 1.321, 24.57], [10.274, 1.009, 20.464], [10.302, 6.252, 20.482], [10.264, 4.788, 18.928], [6.774, 0.026, 24.199], [3.276, 3.806, 22.808], [8.522, 2.69, 23.097], [1.54, 5.095, 20.693], [6.769, 3.807, 22.81], [3.275, 1.279, 22.617], [5.024, 9.377, 24.626], [1.538, 3.656, 19.248], [6.768, 6.53, 22.617], [5.032, 10.412, 20.746], [6.771, 9.058, 22.807], [3.29, 2.3, 18.939], [10.273, 6.528, 22.613], [8.522, 7.941, 23.097], [6.772, 5.275, 24.201], [1.487, 8.876, 19.156], [1.553, 8.967, 17.196], [8.54, 8.916, 19.385], [5.083, 8.714, 17.239], [4.966, 8.877, 19.224], [1.526, 4.128, 24.623], [3.274, 6.529, 22.616], [5.027, 1.32, 24.575], [6.781, 2.27, 18.914], [8.525, 6.567, 24.567], [5.044, 3.637, 19.26], [6.788, 6.239, 20.471], [10.274, 3.804, 22.808], [5.023, 7.939, 23.098], [1.525, 2.69, 23.096], [10.274, 5.276, 24.196], [6.962, 7.524, 18.934], [6.756, 0.984, 20.506], [0.556, 5.279, 15.286], [5.022, 2.689, 23.1], [6.772, 1.281, 22.615], [9.478, 5.408, 14.639], [6.901, 7.253, 16.463], [7.89, 1.372, 15.47], [6.072, 0.462, 16.886], [8.528, 5.125, 20.743], [10.215, 8.915, 13.005], [3.705, 3.523, 14.355], [4.936, 3.265, 16.908], [10.295, 2.306, 18.867], [1.476, 10.408, 20.655], [10.191, 7.614, 19.028], [3.179, 7.47, 16.502], [9.166, 7.093, 14.328], [9.216, 4.397, 13.069], [6.791, 10.046, 18.999], [10.174, 10.132, 18.883], [5.016, 6.8, 14.912], [6.767, 2.95, 14.208], [3.42, 2.834, 16.097], [0.682, 0.638, 16.841]]}, "structure_after_r2SCAN": {"cell_angstrom": [10.5, 10.5, 30.0], "elements": "O Si O Si O O O Si O O Si Si O O Si Si O Si O Si O O O O O O Si O O Si Si O Si O O O O O O O O O Si O Si Si Si Si O O O O O O O O Si Si O O O O Si Si O O Si O O O O Si O O Hf O Hf O O O O O O O Hf Hf O Hf O O O O O O O O O O O Hf O Hf O O O Hf Hf O Hf O Hf O O O O Hf O O O O O Hf Hf Hf O Hf O Hf O O O O O Hf Hf O Hf Hf Hf O Hf O Hf O Mo Sr O Sr O Sr O O O O O Sr O O O O O Sr Mo Sr", "tags": "10011010111001110001011000111001110010000001100101111000100010110011111012112111111111122212211122222221211122212221212122211111222121122221112211111111111111111111", "positions_angstrom": [[7.928, 9.734, 13.668], [8.084, 5.656, 6.797], [2.458, 1.23, 7.994], [1.438, 2.054, 11.253], [3.964, 6.111, 10.138], [4.621, 7.228, 5.702], [2.176, 2.957, 10.101], [8.967, 0.831, 7.382], [3.715, 7.15, 12.588], [5.987, 7.678, 10.305], [3.502, 3.491, 12.685], [7.81, 8.662, 6.999], [7.625, 8.585, 8.632], [8.316, 6.627, 10.825], [3.022, 6.253, 11.457], [6.564, 9.12, 9.78], [8.011, 5.58, 8.426], [2.859, 3.557, 5.964], [8.404, 7.239, 6.47], [6.703, 6.405, 10.995], [5.014, 1.647, 7.44], [6.301, 6.4, 12.548], [5.979, 0.986, 13.184], [6.356, 9.006, 6.367], [0.539, 3.223, 8.162], [4.599, 8.04, 8.166], [6.211, 3.384, 10.95], [9.454, 4.387, 10.322], [6.394, 4.904, 10.428], [5.016, 5.669, 6.116], [3.93, 6.607, 8.592], [6.933, 9.899, 11.159], [1.226, 7.403, 9.407], [2.733, 4.788, 12.074], [9.648, 1.973, 6.433], [4.716, 5.544, 7.694], [1.245, 0.59, 10.652], [10.43, 6.488, 9.15], [6.643, 5.344, 6.032], [5.637, 10.237, 8.956], [2.336, 6.854, 8.35], [2.965, 3.714, 7.576], [6.07, 1.26, 8.587], [9.607, 9.581, 10.967], [5.17, 7.313, 13.348], [10.417, 3.417, 6.643], [4.815, 8.59, 6.636], [8.635, 10.36, 15.06], [9.85, 0.458, 8.676], [10.166, 10.311, 14.663], [10.448, 2.513, 11.738], [2.516, 2.192, 12.462], [1.674, 7.04, 10.965], [3.967, 4.629, 5.369], [7.546, 1.38, 7.94], [0.984, 8.976, 9.241], [6.579, 10.085, 12.773], [3.644, 0.997, 6.851], [3.87, 9.921, 6.421], [9.304, 4.615, 6.412], [5.01, 3.39, 12.038], [1.226, 3.705, 5.661], [9.07, 5.799, 9.636], [9.217, 3.539, 11.655], [8.76, 9.914, 6.594], [3.258, 1.998, 5.605], [0.084, 10.168, 9.901], [5.511, 8.888, 13.152], [5.928, 2.324, 9.792], [7.661, 2.993, 11.675], [8.229, 9.276, 16.196], [2.073, 2.758, 8.528], [3.447, 5.081, 18.306], [3.465, 9.349, 22.256], [8.734, 4.005, 18.744], [8.732, 7.949, 20.403], [1.713, 8.235, 22.541], [1.657, 7.926, 20.394], [3.525, 10.366, 18.448], [5.251, 5.408, 20.119], [8.697, 10.714, 20.092], [8.721, 4.601, 15.878], [5.194, 2.745, 20.331], [3.556, 1.424, 15.756], [3.482, 1.234, 19.944], [3.45, 6.47, 19.999], [1.923, 3.639, 16.386], [10.464, 0.322, 23.644], [8.712, 4.42, 24.07], [5.211, 4.419, 24.077], [3.386, 7.807, 18.551], [8.715, 1.614, 24.019], [1.716, 9.674, 24.068], [5.213, 7.894, 20.413], [7.023, 5.251, 18.246], [1.747, 2.75, 20.3], [10.463, 9.35, 22.254], [8.712, 9.672, 24.07], [5.213, 6.862, 24.02], [3.465, 5.569, 23.646], [10.46, 1.572, 22.059], [3.465, 0.319, 23.646], [1.71, 6.864, 24.013], [8.768, 2.75, 20.378], [1.709, 1.615, 24.016], [10.468, 1.324, 19.906], [10.436, 6.637, 19.946], [10.452, 5.188, 18.37], [6.964, 0.32, 23.646], [3.466, 4.1, 22.255], [8.712, 2.984, 22.544], [1.688, 5.422, 20.189], [6.959, 4.101, 22.256], [3.465, 1.573, 22.064], [5.214, 9.67, 24.073], [1.628, 4.01, 18.658], [6.958, 6.823, 22.064], [5.224, 10.699, 20.265], [6.961, 9.351, 22.254], [3.598, 2.525, 18.258], [10.463, 6.822, 22.06], [8.712, 8.235, 22.544], [6.962, 5.569, 23.648], [1.68, 9.187, 18.649], [1.807, 9.149, 16.684], [8.703, 9.284, 18.634], [5.186, 8.688, 16.787], [5.167, 9.126, 18.786], [1.716, 4.422, 24.07], [3.464, 6.823, 22.062], [5.217, 1.613, 24.022], [7.035, 2.721, 18.453], [8.715, 6.861, 24.014], [5.324, 3.985, 18.618], [6.994, 6.572, 19.991], [10.464, 4.098, 22.255], [5.213, 8.233, 22.545], [1.715, 2.984, 22.542], [10.464, 5.57, 23.643], [7.035, 7.932, 18.543], [6.924, 1.295, 19.931], [0.808, 5.554, 14.931], [5.212, 2.982, 22.546], [6.962, 1.575, 22.062], [9.662, 5.384, 14.606], [6.992, 7.116, 16.359], [8.005, 1.286, 15.431], [5.742, 0.274, 16.122], [8.709, 5.397, 20.189], [10.17, 8.676, 12.975], [3.745, 3.651, 14.257], [5.321, 3.637, 16.479], [10.451, 2.662, 18.332], [1.674, 10.728, 20.11], [10.367, 7.959, 18.447], [3.226, 7.317, 16.261], [8.952, 6.965, 14.413], [9.249, 4.376, 13.062], [6.848, 10.46, 18.345], [10.433, 10.485, 18.281], [5.137, 6.737, 14.807], [6.83, 2.979, 14.263], [3.622, 3.1, 16.132], [0.983, 0.862, 16.291]]}, "run_times": ["melt and quench of 2 cells with the learned potential PET-MAD, 64 runs (164 atoms): 2,013 to 4,847 s each on 4 vCPUs (AMD EPYC, Intel Xeon).", "r²SCAN relaxation, 128 runs (164 atoms): 104 to 1,006 s each on 16 vCPUs (AMD EPYC, Intel Xeon).", "HSE06 single point, 4 runs (164 atoms): 482 to 941 s each on 16 vCPUs (AMD EPYC, Intel Xeon)."]}